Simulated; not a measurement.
{"material": "amorphous Nb₀.₉Sc₀.₁O₂.₄ on GaN", "family": "amorphous insulators on GaN and silicon carbide", "design": {"channel": "GaN", "host": "Nb", "guest": "Sc", "share": 0.1, "nitrogen": 0}, "what": "one cell of amorphous Nb₀.₉Sc₀.₁O₂.₄", "formula": "Nb27Sc3O72", "method": "Quenched from the melt with the learned potential PET-MAD, which also gave the vibrations, and relaxed with its cell in r²SCAN (our DFT code). The gap with vibrations is from one snapshot, so its difference from the gap at rest is noisy. A gap is at Γ. It passes over one filled level for every 20 anions, and up to as many empty ones that are spread over fewer than ten atoms. The number of empty levels that are passed over is 0 in r²SCAN, 0 in HSE06, and in dielectric-dependent PBE0 0 at rest and 1 in the snapshot. So those four gaps may not all end on the same level. With no empty level passed over in each, and the same filled ones, the gaps would be 3.57, 4.60, 5.25 and 4.78 eV. Our DFT code is version 0.2.0, and VASP is version 6.6.1, in our patched build r10. PET-MAD gives forces in two ways, as the gradient of its energy and by a quicker direct prediction, which needn't agree with it. This cell was quenched with the gradient, and the glasses in the method's own check against measurements with the direct forces. The optical permittivity is from r²SCAN in VASP.", "check_against_measurements": {"summary": "Barriers for holes were compared with 18 photoemission values from three groups, mostly of simple oxides on GaN. A change of insulator within one group's values was 0.63 eV off, against 1.03 eV for predicting no change, but among the metal oxides alone it was hardly better than predicting no change. Barriers for electrons failed the same check (1.6 eV off, no better than no change), and oxynitrides, the interface's own dipole and the other properties are unchecked.", "properties": {"barrier for holes": {"bar": "missed, with an error in a change of 0.63 eV, where 0.5 was allowed and predicting no change gives 1.03", "least_change_taken_as_resolved": "0.65 eV"}}, "failed": {"barrier for electrons": "an error in a change of 1.63 eV, against a bar of 0.50 and 1.60 for predicting no change"}}, "known_limit": "Against 12 measured cases on GaN and SiC, ten of this method's conduction edges were within about 0.8 eV, as often high as low. MgO's was about 3 eV too low, and that of an oxide of Al and Ti 1.5 eV too high. So a change in the barrier for electrons between insulators was no better than predicting none.", "caveats": ["By our own rule, a cell is partly crystallised if its cations' strongest Bragg peak is over half a perfect crystal's. Glassy ones have 0.15 to 0.4 of it, and some lie between.", "The hybrid's gaps of these glasses can miss those of real films by about 2 eV either way. Silica's is 9.9 eV against a measured 8.9 (Afanas'ev and Stesmans, 2000), and MgO's barriers on GaN are 2.3 eV for holes and 0.1 for electrons, against a measured 1.2 and 2.8 (Supardan and colleagues, 2019)."], "quench_ps": 13.8, "partly_crystallised": false, "density_g_cm3": 3.898, "optical_permittivity_zz": 4.216, "gap_ev": {"r2scan": 3.572, "hse06": 4.602, "dielectric_dependent_pbe0": 5.251, "dielectric_dependent_pbe0_with_vibrations": 4.957}, "cations": {"Nb": {"anions_around": 5.556, "median_bond_angstrom": 1.952}, "Sc": {"anions_around": 5.667, "median_bond_angstrom": 2.106}}, "largest_force_left_ev_angstrom": 0.052, "structure_from_learned_potential": {"lattice_angstrom": [[11.904, 0.0, 0.0], [0.0, 11.904, 0.0], [0.0, 0.0, 11.904]], "sites_fractional": [["O", 0.83, 0.826, 0.4139], ["Nb", 0.6266, 0.74, 0.8558], ["Nb", 0.2168, 0.3893, 0.6052], ["Nb", 0.8627, 0.1151, 0.484], ["O", 0.2649, 0.265, 0.1097], ["O", 0.0427, 0.14, 0.7446], ["O", 0.502, 0.9472, 0.66], ["Nb", 0.3605, 0.6212, 0.7575], ["Nb", 0.7894, 0.1758, 0.9563], ["O", 0.6169, 0.9021, 0.8842], ["O", 0.3542, 0.8554, 0.5184], ["O", 0.8097, 0.0447, 0.346], ["Nb", 0.3428, 0.9146, 0.6737], ["Nb", 0.7888, 0.5885, 0.6942], ["O", 0.146, 0.651, 0.1773], ["O", 0.4662, 0.4854, 0.7629], ["O", 0.3845, 0.6423, 0.1331], ["O", 0.0951, 0.3693, 0.7412], ["Nb", 0.6421, 0.8906, 0.6022], ["O", 0.2773, 0.8195, 0.0844], ["Nb", 0.6509, 0.9593, 0.0261], ["Nb", 0.878, 0.3691, 0.2005], ["O", 0.6755, 0.3211, 0.8964], ["O", 0.8672, 0.6381, 0.5577], ["O", 0.9353, 0.2179, 0.3888], ["O", 0.8662, 0.4996, 0.1241], ["O", 0.7294, 0.6173, 0.846], ["O", 0.7282, 0.347, 0.2662], ["O", 0.9383, 0.6804, 0.7631], ["Nb", 0.7978, 0.6605, 0.097], ["O", 0.0979, 0.2638, 0.5266], ["O", 0.9608, 0.1398, 0.9597], ["Nb", 0.8199, 0.9091, 0.2719], ["O", 0.1624, 0.4294, 0.2614], ["O", 0.4408, 0.6207, 0.5584], ["O", 0.3404, 0.6217, 0.9037], ["O", 0.5848, 0.4105, 0.4484], ["Nb", 0.9867, 0.0016, 0.0328], ["O", 0.4577, 0.7858, 0.2966], ["O", 0.8127, 0.2612, 0.0813], ["O", 0.1184, 0.0413, 0.0974], ["O", 0.7121, 0.7914, 0.705], ["Nb", 0.3243, 0.1306, 0.9065], ["O", 0.1485, 0.4486, 0.4682], ["O", 0.9923, 0.0567, 0.5373], ["O", 0.3306, 0.9891, 0.2562], ["Nb", 0.0428, 0.279, 0.8508], ["O", 0.362, 0.3883, 0.5633], ["O", 0.2462, 0.2291, 0.6648], ["Nb", 0.0748, 0.3147, 0.3679], ["O", 0.5069, 0.9187, 0.088], ["O", 0.2882, 0.6654, 0.3907], ["Sc", 0.2391, 0.1144, 0.1873], ["O", 0.8122, 0.0139, 0.01], ["O", 0.5827, 0.8067, 0.4901], ["O", 0.2976, 0.7758, 0.724], ["O", 0.7377, 0.5792, 0.3622], ["O", 0.6576, 0.5655, 0.6246], ["O", 0.7375, 0.7783, 0.0134], ["Nb", 0.2359, 0.6601, 0.0573], ["O", 0.6942, 0.9199, 0.1883], ["O", 0.9322, 0.6604, 0.0047], ["O", 0.3427, 0.0741, 0.0436], ["O", 0.9456, 0.4247, 0.3341], ["O", 0.2188, 0.9981, 0.6169], ["Nb", 0.5084, 0.5621, 0.0862], ["Nb", 0.391, 0.8707, 0.1814], ["Nb", 0.5325, 0.3621, 0.8527], ["O", 0.8805, 0.2887, 0.8463], ["O", 0.1857, 0.1945, 0.8977], ["O", 0.8261, 0.4393, 0.7074], ["Nb", 0.1607, 0.374, 0.1086], ["O", 0.2469, 0.5283, 0.6907], ["O", 0.7384, 0.005, 0.5542], ["Nb", 0.8639, 0.6715, 0.408], ["O", 0.1454, 0.6901, 0.9207], ["Nb", 0.7564, 0.285, 0.7234], ["O", 0.3346, 0.0057, 0.8112], ["O", 0.7426, 0.1449, 0.7941], ["Nb", 0.0008, 0.7331, 0.8897], ["O", 0.0108, 0.6566, 0.3741], ["O", 0.94, 0.9325, 0.1739], ["Nb", 0.6386, 0.4625, 0.318], ["O", 0.8389, 0.7313, 0.2262], ["O", 0.4932, 0.4395, 0.9888], ["O", 0.061, 0.3681, 0.9795], ["O", 0.6646, 0.5809, 0.138], ["O", 0.0049, 0.8922, 0.9195], ["O", 0.0217, 0.2946, 0.184], ["Sc", 0.1551, 0.5805, 0.3414], ["O", 0.2377, 0.4949, 0.0481], ["O", 0.5071, 0.4815, 0.2328], ["O", 0.5058, 0.7127, 0.7652], ["Nb", 0.4149, 0.733, 0.4495], ["Sc", 0.517, 0.467, 0.5918], ["Nb", 0.1297, 0.132, 0.621], ["O", 0.171, 0.2025, 0.3194], ["O", 0.6052, 0.336, 0.6954], ["O", 0.4389, 0.2389, 0.8645], ["O", 0.6349, 0.1113, 0.0026], ["O", 0.5468, 0.6762, 0.9806], ["O", 0.8053, 0.2307, 0.5846]]}, "structure_after_r2scan": {"lattice_angstrom": [[11.781, -0.386, -0.22], [-0.386, 11.542, 0.311], [-0.22, 0.311, 11.914]], "sites_fractional": [["O", 0.8283, 0.8473, 0.41], ["Nb", 0.6353, 0.7287, 0.8604], ["Nb", 0.2216, 0.3734, 0.6025], ["Nb", 0.8364, 0.1325, 0.4853], ["O", 0.2618, 0.2611, 0.1168], ["O", 0.0289, 0.1299, 0.7586], ["O", 0.481, 0.9592, 0.6677], ["Nb", 0.3647, 0.6141, 0.7561], ["Nb", 0.7939, 0.1917, 0.9581], ["O", 0.6262, 0.9041, 0.8649], ["O", 0.3393, 0.8614, 0.5122], ["O", 0.7664, 0.0694, 0.3479], ["Nb", 0.3221, 0.9095, 0.6683], ["Nb", 0.7949, 0.615, 0.6835], ["O", 0.142, 0.5744, 0.1455], ["O", 0.4772, 0.4884, 0.7577], ["O", 0.4103, 0.667, 0.1228], ["O", 0.0919, 0.3608, 0.7253], ["Nb", 0.6258, 0.9042, 0.6283], ["O", 0.2572, 0.7968, 0.1108], ["Nb", 0.6444, 0.9614, 0.0092], ["Nb", 0.8782, 0.3572, 0.2283], ["O", 0.6886, 0.3317, 0.8892], ["O", 0.892, 0.6691, 0.5599], ["O", 0.9293, 0.2326, 0.366], ["O", 0.8095, 0.4907, 0.1636], ["O", 0.7319, 0.6119, 0.8355], ["O", 0.7381, 0.3338, 0.3153], ["O", 0.936, 0.7046, 0.7764], ["Nb", 0.7772, 0.6618, 0.1182], ["O", 0.1081, 0.2433, 0.5205], ["O", 0.9716, 0.1593, 0.9766], ["Nb", 0.8011, 0.939, 0.2756], ["O", 0.2012, 0.4059, 0.2791], ["O", 0.4274, 0.6245, 0.5656], ["O", 0.3318, 0.614, 0.9035], ["O", 0.5652, 0.4596, 0.4208], ["Nb", 0.9864, 0.0131, 0.0479], ["O", 0.4784, 0.7782, 0.3099], ["O", 0.8161, 0.2657, 0.0919], ["O", 0.1315, 0.0257, 0.1], ["O", 0.7173, 0.7941, 0.7087], ["Nb", 0.3215, 0.1239, 0.8898], ["O", 0.1524, 0.4432, 0.4707], ["O", 0.9615, 0.0652, 0.5386], ["O", 0.3561, 0.9687, 0.2431], ["Nb", 0.0543, 0.2862, 0.8556], ["O", 0.3682, 0.375, 0.5647], ["O", 0.2396, 0.2077, 0.6769], ["Nb", 0.0951, 0.2933, 0.3603], ["O", 0.4971, 0.8974, 0.0602], ["O", 0.2788, 0.6681, 0.3744], ["Sc", 0.2611, 0.0988, 0.1859], ["O", 0.8086, 0.022, 0.0049], ["O", 0.5697, 0.8255, 0.5138], ["O", 0.2871, 0.7594, 0.7162], ["O", 0.7679, 0.5787, 0.3647], ["O", 0.6641, 0.5851, 0.6049], ["O", 0.7217, 0.7756, 0.012], ["Nb", 0.249, 0.6472, 0.0504], ["O", 0.681, 0.9238, 0.1766], ["O", 0.9047, 0.6426, 0.0201], ["O", 0.3528, 0.0827, 0.0322], ["O", 0.985, 0.4463, 0.3134], ["O", 0.1825, 0.9755, 0.6179], ["Nb", 0.4849, 0.5286, 0.0826], ["Nb", 0.4054, 0.8419, 0.1785], ["Nb", 0.5381, 0.3569, 0.8445], ["O", 0.8912, 0.3066, 0.8525], ["O", 0.19, 0.1992, 0.8999], ["O", 0.8362, 0.4627, 0.7032], ["Nb", 0.1746, 0.3804, 0.1167], ["O", 0.2549, 0.511, 0.6912], ["O", 0.7222, 0.0269, 0.5653], ["Nb", 0.8792, 0.6929, 0.4057], ["O", 0.1383, 0.6907, 0.9313], ["Nb", 0.7644, 0.3032, 0.7194], ["O", 0.306, 0.9874, 0.8103], ["O", 0.7518, 0.1557, 0.792], ["Nb", 0.9896, 0.73, 0.9148], ["O", 0.0221, 0.6789, 0.361], ["O", 0.9311, 0.9891, 0.1979], ["Nb", 0.6523, 0.4665, 0.3004], ["O", 0.8406, 0.7577, 0.2216], ["O", 0.4841, 0.4037, 0.976], ["O", 0.1018, 0.3938, 0.9669], ["O", 0.6309, 0.6071, 0.1775], ["O", 0.9874, 0.8883, 0.9512], ["O", 0.0306, 0.3033, 0.1778], ["Sc", 0.1395, 0.5632, 0.3321], ["O", 0.3137, 0.4857, 0.0783], ["O", 0.5285, 0.4182, 0.1959], ["O", 0.5048, 0.7232, 0.7673], ["Nb", 0.4017, 0.7379, 0.4504], ["Sc", 0.5213, 0.4753, 0.5822], ["Nb", 0.1085, 0.1139, 0.6347], ["O", 0.1718, 0.173, 0.3163], ["O", 0.6132, 0.3446, 0.683], ["O", 0.4469, 0.2204, 0.831], ["O", 0.6309, 0.1186, 0.9888], ["O", 0.5632, 0.6191, 0.9684], ["O", 0.81, 0.2574, 0.5767]]}, "run_times": ["r²SCAN and HSE06 on the channel's crystal in our DFT code (4 atoms): 11 s on 16 vCPUs (Intel Xeon).", "melt and quench of the insulator on the channel with PET-MAD, 10 runs (279 atoms): 1,166 to 1,823 s each on 16 vCPUs (AMD EPYC).", "r²SCAN relaxation of the stack in our DFT code, 10 runs (369 atoms): 502 to 1,402 s each on 16 vCPUs (AMD EPYC, Intel Xeon).", "melt, quench and vibrations of the glass with PET-MAD, on its energy's gradient, 6 runs (102 atoms): 2,711 to 4,503 s each on 4 vCPUs (AMD EPYC).", "r²SCAN relaxation of the glass in our DFT code, 6 runs (102 atoms): 198 to 515 s each on 16 vCPUs (AMD EPYC, Intel Xeon).", "levels of the glass in our DFT code, once with HSE06 and twice with dielectric-dependent PBE0, 6 runs (102 atoms): 291 to 435 s each on 16 vCPUs (AMD EPYC, Intel Xeon)."]}